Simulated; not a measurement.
{"formula": "RbVH2Cl8", "space_group": "P-1", "property": "relaxed structure and formation energy", "method": {"name": "r²SCAN+rVV10", "program": "dft"}, "notes": ["The hull is built from a list of measured and predicted phases of these elements, in the same method. Most of those were relaxed by a learned potential and then loosely by DFT, which in a few left the potential's cell as it was.", "In our tests the cohesive energies of 22 transition metals missed by 0.4 eV per atom on average, and a compound carries its elements' errors in proportion.", "A label such as Cl1 counts that element's sites, in the structure's order.", "The formation energy is relative to bcc Rb, bcc V, H₂ molecules and Cl₂ molecules.", "Our list of phases has no other structure of this formula, so none was compared."], "caution": "Some of these results are doubtful; see the notes after them.", "structure": {"cell": {"a": 6.003, "b": 6.172, "c": 8.487, "alpha": 61.64, "beta": 91.44, "gamma": 81.73}, "sites": [["Rb", "1a", 0, 0, 0], ["V", "1b", 0, 0, 0.5], ["H", "2i", 0.6151, 0.5394, 0.2823], ["Cl", "2i", 0.3043, 0.0039, 0.6559], ["Cl", "2i", 0.1037, 0.2991, 0.2442], ["Cl", "2i", 0.2064, 0.6976, 0.4512], ["Cl", "2i", 0.4478, 0.3251, 0.8905]], "relaxed_in": "r²SCAN+rVV10", "before_relaxation": {"source": "a calculated one from the Alexandria database", "space_group": "P-1", "cell": {"a": 6.476, "b": 6.669, "c": 9.088, "alpha": 74.7, "beta": 77.57, "gamma": 73.06}, "sites": [["Rb", "1a", 0, 0, 0], ["V", "1b", 0, 0, 0.5], ["H", "2i", 0.4514, 0.7265, 0.2644], ["Cl", "2i", 0.0915, 0.211, 0.6217], ["Cl", "2i", 0.0982, 0.2116, 0.2688], ["Cl", "2i", 0.3486, 0.7853, 0.4916], ["Cl", "2i", 0.4861, 0.298, 0.8794]]}}, "values": {"formation_energy_eV_per_atom": -1.248, "energy_above_hull_meV_per_atom": 18, "cohesive_energy_eV_per_atom": 2.99, "band_gap_eV": 1.06, "gap_is_direct": false, "least_direct_gap_eV": 1.12, "density_g_per_cm3": 2.57, "volume_Å3_per_atom": 22.68, "magnetic_order": "none", "dimensions_of_bonding": 3, "is_polar": false, "nearest_neighbours_Å": {"H–Cl": 1.31, "V–Cl": 2.24, "Rb–Cl": 3.46}, "neighbours": {"Rb": "12 Cl at 3.46 to 3.75 Å [RbCl₁₂ cuboctahedron]", "V": "6 Cl (2 at 2.24, 2 at 2.26 and 2 at 2.30 Å) [VCl₆ octahedron]", "H": "1 Cl at 1.31 Å, facing 1 Cl at 2.16 Å (Cl–H···Cl 167°)", "Cl1": "1 V at 2.24 Å and 1 Rb at 3.48 Å", "Cl2": "1 V at 2.26 Å and 2 Rb at 3.46 and 3.75 Å", "Cl3": "1 H at 2.16 Å (bonded to another atom), 1 V at 2.30 Å and 1 Rb at 3.46 Å", "Cl4": "1 H at 1.31 Å and 2 Rb at 3.47 Å (Rb–Cl–Rb 120°)"}, "lowest_mixture_of_other_formulas": [{"formula": "Rb2VCl6", "space_group": "Fm-3m", "share_of_atoms": 0.375, "formation_energy_eV_per_atom": -1.942, "structure_is_from": "the Materials Project"}, {"formula": "HCl", "space_group": "Cmc2_1", "share_of_atoms": 0.333, "formation_energy_eV_per_atom": -0.632, "structure_is_from": "the Materials Project"}, {"formula": "VCl5", "space_group": "P-1", "share_of_atoms": 0.25, "formation_energy_eV_per_atom": -1.276, "structure_is_from": "the Materials Project"}, {"formula": "Cl2", "space_group": "Cmce", "share_of_atoms": 0.042, "formation_energy_eV_per_atom": -0.207, "structure_is_from": "the Materials Project"}], "energy_above_that_mixture_meV_per_atom": 18}, "notes_on_the_results": {"notes": ["DFT reaches this structure both by itself and after a learned potential has taken the relaxation's first steps. No distortion of lower symmetry was looked for, except any that an order of spins or orbitals brings, so the crystal may be unstable against one.", "The crystal's relaxation moved far from the starting structure.", "The crystal's strongest bonds, judged by their lengths, formed layers before its relaxation, and now form a three-dimensional network. A bond that joins them, Rb–Cl, has shortened from 5.07 to 3.47 Å.", "No moments survive from a start with parallel spins.", "The band gap is indirect, from a point near k = (−0.39, 0.22, 0.57) to the zone-boundary point k = (0, 0.5, 0). The least direct gap lies at the zone-boundary point k = (0.5, 0.5, 0). Here k is in the reciprocal axes of the conventional cell.", "At its size, the gap in r²SCAN+rVV10 is typically 20 to 40% too narrow, by our tests, and can be under half the real one."], "on_the_method": {"known_error": "On compounds with a large volume per atom in our tests, it missed measured formation enthalpies by 0.06 eV per atom and volumes by 1.7% on average. Its competing phases and elements may have used any of our builds. Put on one zero, their energies agreed within 0.13 meV per atom in nine of ten, but about one magnetic run in fifty ended in another state."}}, "run_times": {"relaxation_and_ground_state": ["The learned potential PET-OMat, first guess at the structure, which DFT may not use (12 atoms): 14 s on 4 vCPUs (AMD EPYC).", "r²SCAN+rVV10 single point, 2 runs (12 atoms, spin-polarised): 8 s (32 k-points) and 17 s (36 k-points) on 16 vCPUs (Intel Xeon).", "r²SCAN+rVV10 relaxation, 5 runs (12 atoms): from 5 s (32 k-points, 2 steps) to 48 s (36 k-points, 15 steps) on 16 vCPUs, summing to 94 s.", "r²SCAN+rVV10 single point with band energies, 3 runs (12 atoms, 45 k-points): from 4 s (bands at 45 k-points) to 7 s (bands at 145 k-points) on 16 vCPUs (AMD EPYC), summing to 17 s.", "Together these used 37 vCPU-minutes."]}}